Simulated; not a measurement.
{"formula": "PtRu2O6", "space_group": "P-3m1", "property": "a calculation that gave no result", "of": {"calculation": "the phonons' Boltzmann equation", "settings": {"functional": "r2SCAN", "temperature": 300, "grain": 100}}, "method": {"name": "the phonons' Boltzmann equation, for the crystal as relaxed in r²SCAN", "program": "dft"}, "notes": ["The remaining notes are on the crystal's structure and ground state.", "The magnetic orders were compared without spin–orbit coupling, which is strong on Ru, and can change which is lowest.", "r²SCAN can choose the wrong magnetic order, or give one to a crystal that really has none."], "caution": "Some of these results are doubtful; see the notes after them.", "structure": {"cell": {"a": 8.672, "c": 4.571}, "sites": [["Pt", "1a", 0, 0, 0], ["Pt", "2d", "1/3", "2/3", 0.4764], ["Ru", "6g", 0.3562, 0, 0], ["O", "6i", 0.1187, 0.8813, 0.7949], ["O", "6i", 0.2228, 0.7772, 0.234], ["O", "6i", 0.445, 0.555, 0.727]], "relaxed_in": "r²SCAN", "starting_structure": "a calculated one from the Alexandria database"}, "ground_state": {"method": "r²SCAN", "program": "dft", "energy_above_hull_meV_per_atom": 95, "magnetic_order": "antiferromagnetic"}, "notes_on_the_results": {"notes": ["Those differ slightly, which adds to the error of any difference between the runs, and can by itself fail a check.", "The conductivity isn't settled, since in 2 of the 13 pairs of displaced supercells the electrons settled with other magnetic moments than the crystal's at rest.", "The remaining notes are on the crystal's structure and ground state.", "The ground state's band edges weren't searched for again with spin–orbit coupling, so its gap with that may be too wide.", "Without a U, the gap in r²SCAN of a compound with moments on an open d shell can be several times too narrow."]}, "run_times": {"this_calculation": ["Drawing of randomly displaced supercells: 4 s on 4 vCPUs (Intel Xeon).", "r²SCAN single point, 27 runs (spin-polarised): from 5.3 min (216 atoms, 2×2×2 k-mesh) to 27 min (270 atoms, 12 k-points) on 16 vCPUs, summing to 5.4 h.", "r²SCAN single point, 2 runs (270 atoms, 18 k-points, spin-polarised): 9.6 to 17 min each on 32 vCPUs.", "r²SCAN single point (216 atoms, 12 k-points, spin-polarised): 50 min on 32 vCPUs (AMD EPYC).", "Together these used 128 vCPU-hours."]}}